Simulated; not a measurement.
{"formula": "CrCo2Ni9", "space_group": "P4/mmm", "property": "Bader charges", "method": {"name": "r²SCAN, with Bader's analysis of the density", "program": "our DFT code", "known_error": "In our tests on over 100 crystals, our DFT code's and VASP's mean charges of an element differed by 0.01 e in the median, and by about 0.3 e at most, in perchlorates, where our DFT code's match a calculation with all the electrons."}, "notes": ["Sites are numbered by element in the order of the structure's list, and are given only where an element's atoms differ by 0.05 e or more.", "A Bader charge is not an oxidation state: in a salt it's usually smaller, and in an alloy it also counts how the atoms share the space.", "Our own script averages the atoms' charges, and gives any maximum of the density on a bond between two like atoms of a non-metal or metalloid to those atoms.", "Electrons between the atoms, as in an electride, count as an atom's unless the density has a maximum there.", "The remaining notes are on the crystal's structure and ground state.", "r²SCAN puts the magnetic metals Cr, Fe and Co too low in energy beside many of their compounds, so one that has been made can seem unstable, most of all where that element is among its competing phases.", "r²SCAN can give a metal moments that are too large, or that the real one lacks, and can choose the wrong order."], "values": {"mean_charges_e": {"Cr": 0.82, "Co": 0.24, "Ni": -0.14}, "charges_of_unlike_sites_e": {"Ni1": -0.29, "Ni2": -0.08, "Ni3": -0.07, "Ni4": -0.18}, "mean_basin_volumes_Å3": {"Cr": 9.7, "Co": 10.4, "Ni": 11.0}}, "structure": {"cell": {"a": 3.488, "c": 10.647}, "sites": [["Cr", "1a", 0, 0, 0], ["Co", "2g", 0, 0, 0.3341], ["Ni", "1c", 0.5, 0.5, 0], ["Ni", "2e", 0, 0.5, 0.5], ["Ni", "2h", 0.5, 0.5, 0.3352], ["Ni", "4i", 0, 0.5, 0.1709]], "relaxed_in": "r²SCAN", "starting_structure": "a calculated one from the Alexandria database"}, "ground_state": {"method": "r²SCAN", "program": "our DFT code", "energy_above_hull_meV_per_atom": 35, "magnetic_order": "ferromagnetic"}, "run_times": {"this_property": ["Our DFT code, r²SCAN single point with Bader charges (12 atoms, 726 k-points, spin-polarised): 29 s on 16 vCPUs (AMD EPYC)."]}}